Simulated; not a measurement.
{"formula": "RbCdNpTe3", "space_group": "P2_1/m", "property": "magnetic ground state among collinear orders", "method": {"name": "r²SCAN+rVV10", "program": "dft", "known_error": "On compounds of Ce, Yb and the actinides in our tests, it told rightly whether a magnet has a net moment or is an antiferromagnet in 29 of 41, and gave moments to 30 of 43 that have no magnetic order."}, "notes": ["The moments are spins alone, and a site's is that within a sphere whose radius is about 0.4 of its atom's shortest bond.", "A label such as Te2 counts that element's sites, in the structure's order.", "The values with spin–orbit coupling rest on a further run, with no atom moved and the spins started along c. All the others leave it out. A small change in an actinide's spin doesn't show that the coupling matters little.", "A partly filled 5f shell has several states in r²SCAN, and a calculation can end in one that is up to 0.1 eV per atom above the lowest, with another gap and another ranking of the magnetic orders.", "The moments on neptunium are the spins alone, without the orbital moment, which opposes the spin and is usually as large or larger. The real moments on neptunium, and their order, may be quite different, or they may vanish.", "With moments on an open 5f shell, the gap in r²SCAN+rVV10 was typically one to two thirds of HSE06's in our tests, both without spin–orbit coupling, which may narrow them.", "With spin–orbit coupling a gap in r²SCAN+rVV10 is usually too narrow, so it needn't be nearer the real one than the gap without."], "caution": "Some of these results are doubtful; see the notes after them.", "structure": {"cell": {"a": 9.668, "b": 4.588, "c": 10.7, "beta": 106.95}, "sites": [["Rb", "2e", 0.2142, 0.25, 0.2476], ["Cd", "2e", 0.0843, 0.25, 0.6109], ["Np", "2e", 0.6763, 0.25, 0.1375], ["Te", "2e", 0.0996, 0.25, 0.8744], ["Te", "2e", 0.5363, 0.25, 0.8356], ["Te", "2e", 0.7763, 0.25, 0.4616]], "relaxed_in": "r²SCAN+rVV10", "starting_structure": "a calculated one from the Alexandria database"}, "values": {"magnetic_order": "ferromagnetic", "kind_of_order_is_decided_in_this_method": false, "net_moment_μB_per_formula_unit": 4.0, "magnetisation_T": 0.21, "site_moments_μB": {"Np": 3.84, "Te2": -0.05}, "with_spin_orbit": {"sizes_of_spin_moments_μB": {"Np": 3.7}, "net_spin_moment_μB_per_formula_unit": 3.88}, "without_it_on_the_same_k_points": {"sizes_of_spin_moments_μB": {"Np": 3.84}, "net_spin_moment_μB_per_formula_unit": 4.0}, "list_of_orders": null}, "ground_state": {"method": "r²SCAN+rVV10", "program": "dft", "energy_above_hull_meV_per_atom": 22}, "notes_on_the_results": {"notes": ["The magnetic order is undecided, since the lowest states are too close to rank with confidence. One of them has opposed spins and no net moment, and the values are for another.", "This is the lowest state found from ten collinear starts. With the full k-points, and relaxed only where that promised a gain, the best other state lies within 0.1 meV per Np of it. The gap depends on the order: in r²SCAN+rVV10 and on the same k-points, another state, with opposed spins and no net moment, has a gap that is 0.11 eV wider.", "The runs that ranked the magnetic orders may have filled the f orbitals differently, so the energies of the first, rougher runs aren't listed.", "A run with spin–orbit coupling can settle in several states, so it was started both afresh and from the saved density of a run without the coupling. The start from the density gives the values with the coupling, since it ended 181 meV per Np atom below the fresh start, which had a gap of 0.29 eV. These starts can't rule out a still lower state. Each run that read the density was on the DFT code, and its time includes a repeat of the run that saved it."]}}